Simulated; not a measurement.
{"material": "P4₂/mnm MoO₂(100) on I4₁/amd YSi₂(001)", "family": "joints between two conductors", "design": {"substrate": "YSi2", "film": "MoO2 P4_2/mnm", "fit": 1}, "method": "One abrupt interface between two stoichiometric slabs in vacuum, at 0 K, with the film strained to the substrate. Indices are on the axes of each space group's standard setting. Each crystal was relaxed beforehand in r²SCAN+rVV10 in VASP. The learned potential PET-MAD ranked its faces and endings, and with D3 chose the arrangement, and but for magnetic metals and some other magnets set the film's thinning and inner displacements and each slab's far face, which DFT holds as they are. r²SCAN+rVV10 in our DFT code (PAW, 480 eV, dipole correction) relaxed up to 6 Å on each side of the interface, and the same atoms of each slab alone, for up to three pairs of endings. The values are those of the pair with the highest work of separation less the cost of its two cuts, which is the potential's less what the bare slabs gain in DFT.", "check_against_measurements": {"summary": "The works were compared with published values for 30 pairs. The 6 pairs of solid elements, whose values rest on estimated surface energies, were 0.27 J/m² off (root mean square), but the 24 of a metal on a carbide, nitride or boride, mostly measured as liquid drops and then raised by 28% (the median by which the solid metals' calculated surface energies exceed their liquids' measured surface tensions), were 1.3 J/m² too high on average, and their differences hardly beat predicting none (1.15 against 1.26 J/m²). The work functions of 41 faces, nearly all of elements, were 0.31 eV off, and 0.11 eV too low on average. Works between other compounds, and the distance, are unchecked. About a fifth of the library was added after this comparison: most of its magnets, ordered alloys and semimetals, every crystal of over 24 atoms, and those with Pr, Nd or a noble gas.", "properties": {"work of separation": {"bar": "missed, with an error in a change of 1.18 J/m², against a bar of 0.45 and 1.44 for predicting no change", "least_change_taken_as_resolved": "1.45 J/m²"}, "contact potential": {"bar": "missed, with an error in a change of 0.41 eV, against a bar of 0.30 and 0.82 for predicting no change", "least_change_taken_as_resolved": "0.45 eV"}}}, "warnings": ["MoO₂ is taken to have no magnetic order, and so has no spin here, whether or not r²SCAN would give it a moment.", "Nothing tests how far the two crystals would react in time, or whether this interface could be grown. Other faces, endings or oxygen contents can give very different values."], "substrate": {"formula": "YSi2", "space_group": "I4_1/amd", "lattice_lengths_A": [3.953, 3.953, 14.593], "face": "(001)", "cells_in_the_ending": 1, "outer_planes_before_relaxing": "Si, Y at 1.2 Å, Si at 2.4 Å", "on_the_relaxed_bare_face": "each element's outermost atom lies at a depth of 0.0 Å for Si and 1.1 Å for Y", "bare_work_function_eV": 4.55}, "film": {"formula": "MoO2", "space_group": "P4_2/mnm", "lattice_lengths_A": [4.912, 4.912, 2.706], "face": "(100)", "cells_in_the_ending": 1, "outer_planes_before_relaxing": "O, Mo at 1.1 Å, O at 2.1 Å, O at 2.5 Å", "on_the_relaxed_bare_face": "each element's outermost atom lies at a depth of 0.0 Å for O and 1.3 Å for Mo", "note": "The lattice lengths are the unstrained crystal's, and the bare levels the strained film's.", "bare_work_function_eV": 6.24}, "fit": "6 cells of MoO₂(100) on 5 of YSi₂(001), with [01-1] along [1-10], in 78.1 Å² and 150 atoms; the film is strained by +1.1% and −3.1% in the plane and +1.4% along its normal", "values": {"work_of_separation_J_per_m2": 1.95, "shortest_distance_across_A": 1.64, "contact_potential_eV": 1.69}, "standard_errors": {}, "definitions": {"work_of_separation_J_per_m2": "The energy to part the interface into two relaxed slabs, with the film still strained.", "shortest_distance_across_A": "The shortest distance between an atom of the substrate and one of the film.", "contact_potential_eV": "The film's work function less the substrate's, on the bare faces that join."}, "search": ["the learned potential PET-MAD, with D3's dispersion, relaxed 32 placings, and has a work of separation of 1.68 J/m² for this one", "YSi₂ ends, before relaxing and in one cell of its face, in Si, Y at 1.2 Å, Si at 2.4 Å", "MoO₂ ends, before relaxing and in one cell of its face, in O, Mo at 1.1 Å, O at 2.1 Å, O at 2.5 Å"], "other_endings": [], "bonding": "shortest distance across 1.64 Å (O–Si, the film's atom first); contacts within 1.17 times their covalent radii and 0.7 Å of both atoms' shortest: O–Si 7.7 per nm² at 1.64–1.79 Å, O–Y 3.8 per nm² at 2.19–2.34 Å, Mo–Si 3.8 per nm² at 2.38–2.94 Å", "structure": {"cell_A": [[3.953, 3.953, 0.0], [-11.858, 7.905, 0.0], [0.0, 0.0, 40.32]], "symbols": "Si Y Si Si Y Si Si Y Si Si Y Si Si Y Si Si Y Si Si Y Si Si Y Si Si Y Si Si Y Si Si Y Si Si Y Si Si Y Si Si Y Si Si Y Si Si Y Si Si Y Si Si Y Si Si Y Si Si Y Si O Mo O O Mo O O Mo O O Mo O O Mo O O Mo O O Mo O O Mo O O Mo O O Mo O O Mo O O Mo O O Mo O O Mo O O Mo O O Mo O O Mo O O Mo O O Mo O O Mo O O Mo O O Mo O O Mo O O Mo O O Mo O O Mo O O Mo O O Mo O O Mo O O Mo O", "substrate_atoms": 60, "positions_from_the_learned_potential_A": [[-5.93, 7.9, 7.17], [-7.9, 9.88, 8.26], [-5.93, 7.9, 9.46], [-5.93, 9.88, 10.7], [-7.91, 7.9, 11.9], [-5.93, 9.88, 13.01], [-7.91, 9.88, 14.27], [-5.99, 7.85, 15.43], [-8.0, 9.65, 16.69], [-8.39, 7.62, 18.07], [-6.21, 9.31, 18.98], [-8.6, 7.2, 20.57], [-1.97, 3.95, 7.17], [-3.95, 5.93, 8.26], [-1.97, 3.95, 9.46], [-1.97, 5.93, 10.7], [-3.95, 3.95, 11.9], [-1.98, 5.93, 13.01], [-3.95, 5.93, 14.27], [-1.91, 4.01, 15.39], [-3.97, 5.84, 16.59], [-3.86, 4.0, 18.03], [-1.94, 6.01, 18.88], [-3.78, 4.1, 20.99], [-1.97, 7.9, 7.17], [-7.9, 5.93, 8.26], [-1.97, 7.9, 9.46], [-5.93, 5.93, 10.7], [-3.95, 7.9, 11.9], [-5.93, 5.93, 13.01], [-7.91, 5.93, 14.27], [-2.03, 7.91, 15.4], [-8.04, 5.81, 16.64], [-4.12, 7.73, 17.93], [-6.12, 5.72, 18.9], [-4.26, 7.37, 20.37], [-9.88, 7.9, 7.17], [0.0, 1.97, 8.26], [-9.88, 7.9, 9.46], [-9.88, 9.88, 10.7], [-7.91, 11.86, 11.9], [1.98, 1.98, 13.01], [0.0, 1.98, 14.27], [-9.91, 7.87, 15.36], [0.13, 2.09, 16.59], [-11.81, 7.9, 17.62], [2.18, 2.43, 19.2], [-11.12, 7.93, 19.84], [1.98, 3.95, 7.17], [0.0, 5.93, 8.26], [1.98, 3.95, 9.46], [-1.97, 1.97, 10.7], [-0.0, 3.95, 11.9], [-1.98, 1.98, 13.01], [0.0, 5.93, 14.27], [2.04, 3.97, 15.34], [0.08, 6.14, 16.55], [0.22, 4.16, 17.67], [-1.5, 2.4, 19.06], [0.47, 4.67, 19.88], [-10.96, 7.75, 33.15], [-6.9, 10.33, 31.83], [-7.71, 8.72, 30.99], [-9.61, 6.75, 30.51], [-8.9, 8.34, 29.38], [-7.51, 7.3, 28.38], [-10.16, 7.96, 28.0], [-6.9, 10.33, 26.92], [-7.62, 8.76, 25.9], [-9.54, 6.77, 25.43], [-8.85, 8.48, 24.43], [-7.58, 7.31, 23.4], [-10.15, 8.05, 23.03], [-6.85, 10.48, 21.86], [-7.75, 8.69, 20.78], [0.24, 2.48, 33.15], [0.35, 1.11, 31.83], [-8.37, 11.35, 30.99], [-10.27, 9.38, 30.51], [2.3, 3.07, 29.38], [-8.17, 9.93, 28.38], [1.04, 2.69, 28.0], [0.34, 1.11, 26.92], [-8.29, 11.33, 25.89], [-10.3, 9.37, 25.5], [2.34, 2.93, 24.44], [-8.12, 9.98, 23.34], [1.02, 2.65, 22.85], [0.22, 1.0, 22.07], [3.31, 3.44, 20.87], [-5.03, 3.8, 33.15], [-0.97, 6.38, 31.83], [-1.78, 4.76, 30.99], [-3.68, 2.8, 30.51], [-2.97, 4.39, 29.38], [-1.58, 3.34, 28.38], [-4.23, 4.01, 28.0], [-0.98, 6.38, 26.92], [-1.72, 4.75, 25.91], [-3.75, 2.81, 25.49], [-2.92, 4.3, 24.49], [-1.53, 3.39, 23.46], [-4.17, 4.01, 22.75], [-1.06, 6.13, 21.89], [-2.21, 4.63, 20.92], [-0.42, 5.11, 33.15], [-0.31, 3.74, 31.83], [-1.12, 2.13, 30.99], [0.93, 4.11, 30.51], [-2.31, 1.75, 29.38], [-0.92, 0.71, 28.38], [0.38, 5.33, 28.0], [-0.32, 3.74, 26.92], [-1.06, 2.16, 25.91], [0.97, 4.12, 25.42], [-2.36, 1.89, 24.46], [2.94, 4.61, 23.49], [0.39, 5.34, 22.97], [-0.4, 3.77, 21.93], [-1.2, 2.1, 21.16], [-5.69, 6.43, 33.15], [-5.58, 5.06, 31.83], [-2.44, 7.4, 30.99], [-4.34, 5.43, 30.51], [-3.63, 7.02, 29.38], [-2.24, 5.98, 28.38], [-4.89, 6.65, 28.0], [-5.59, 5.06, 26.92], [-2.36, 7.44, 25.91], [-4.29, 5.45, 25.44], [-3.62, 7.18, 24.46], [-2.32, 5.99, 23.45], [-4.9, 6.69, 23.08], [-5.66, 5.28, 21.9], [-2.59, 7.44, 20.72], [-6.35, 9.07, 33.15], [-6.24, 7.7, 31.83], [-7.05, 6.08, 30.99], [-5.0, 8.07, 30.51], [-8.24, 5.7, 29.38], [-6.85, 4.66, 28.38], [-5.54, 9.28, 28.0], [-6.25, 7.69, 26.92], [-6.95, 6.08, 25.87], [-5.02, 8.1, 25.52], [-8.2, 5.62, 24.41], [-6.83, 4.66, 23.32], [-5.53, 9.29, 22.9], [-6.15, 7.68, 21.87], [-7.26, 6.18, 20.87]], "relaxed_positions_A": [[-5.93, 7.9, 7.17], [-7.9, 9.88, 8.26], [-5.93, 7.9, 9.46], [-5.93, 9.88, 10.7], [-7.91, 7.9, 11.9], [-5.93, 9.88, 13.01], [-7.91, 9.88, 14.27], [-5.98, 7.86, 15.4], [-8.01, 9.57, 16.72], [-8.4, 7.61, 18.12], [-6.24, 9.31, 18.98], [-8.62, 7.19, 20.66], [-1.97, 3.95, 7.17], [-3.95, 5.93, 8.26], [-1.97, 3.95, 9.46], [-1.97, 5.93, 10.7], [-3.95, 3.95, 11.9], [-1.98, 5.93, 13.01], [-3.95, 5.93, 14.27], [-1.9, 4.01, 15.39], [-3.97, 5.87, 16.58], [-3.87, 4.02, 18.02], [-1.93, 6.03, 18.87], [-3.76, 4.12, 21.11], [-1.97, 7.9, 7.17], [-7.9, 5.93, 8.26], [-1.97, 7.9, 9.46], [-5.93, 5.93, 10.7], [-3.95, 7.9, 11.9], [-5.93, 5.93, 13.01], [-7.91, 5.93, 14.27], [-2.03, 7.92, 15.42], [-8.04, 5.83, 16.62], [-4.1, 7.77, 17.92], [-6.1, 5.78, 18.86], [-4.24, 7.33, 20.43], [-9.88, 7.9, 7.17], [0.0, 1.97, 8.26], [-9.88, 7.9, 9.46], [-9.88, 9.88, 10.7], [-7.91, 11.86, 11.9], [1.98, 1.98, 13.01], [0.0, 1.98, 14.27], [-9.91, 7.87, 15.34], [0.15, 2.07, 16.6], [-11.8, 7.84, 17.58], [2.16, 2.44, 19.15], [-11.13, 7.92, 19.81], [1.98, 3.95, 7.17], [0.0, 5.93, 8.26], [1.98, 3.95, 9.46], [-1.97, 1.97, 10.7], [0.0, 3.95, 11.9], [-1.98, 1.98, 13.01], [0.0, 5.93, 14.27], [2.04, 3.97, 15.34], [0.1, 6.14, 16.56], [0.2, 4.14, 17.65], [-1.51, 2.36, 19.03], [0.41, 4.68, 19.85], [-10.99, 7.73, 33.18], [-6.93, 10.31, 31.85], [-7.74, 8.69, 31.02], [-9.64, 6.73, 30.53], [-8.93, 8.32, 29.4], [-7.54, 7.27, 28.41], [-10.19, 7.94, 28.02], [-6.93, 10.31, 26.94], [-7.64, 8.74, 25.92], [-9.55, 6.75, 25.47], [-8.88, 8.48, 24.45], [-7.62, 7.27, 23.44], [-10.18, 8.02, 23.09], [-6.86, 10.48, 21.88], [-7.77, 8.68, 20.81], [0.21, 2.46, 33.18], [0.32, 1.09, 31.85], [-8.4, 11.33, 31.02], [-10.3, 9.36, 30.53], [2.27, 3.05, 29.4], [-8.2, 9.91, 28.41], [1.01, 2.67, 28.02], [0.31, 1.08, 26.94], [-8.32, 11.31, 25.91], [-10.31, 9.35, 25.54], [2.31, 2.91, 24.45], [-8.13, 9.96, 23.36], [1.0, 2.64, 22.88], [0.22, 0.95, 22.09], [3.31, 3.42, 20.83], [-5.06, 3.77, 33.18], [-1.0, 6.36, 31.85], [-1.81, 4.74, 31.02], [-3.71, 2.77, 30.53], [-3.0, 4.36, 29.4], [-1.61, 3.32, 28.41], [-4.26, 3.99, 28.02], [-1.0, 6.35, 26.94], [-1.73, 4.73, 25.92], [-3.74, 2.78, 25.54], [-2.95, 4.28, 24.51], [-1.55, 3.38, 23.47], [-4.21, 3.99, 22.84], [-1.09, 6.13, 21.93], [-2.2, 4.62, 20.97], [-0.45, 5.09, 33.18], [-0.34, 3.72, 31.85], [-1.15, 2.11, 31.02], [0.9, 4.09, 30.53], [-2.34, 1.73, 29.4], [-0.95, 0.69, 28.41], [0.36, 5.31, 28.02], [-0.35, 3.72, 26.94], [-1.08, 2.14, 25.93], [0.95, 4.1, 25.45], [-2.37, 1.87, 24.46], [2.92, 4.59, 23.5], [0.38, 5.36, 23.01], [-0.4, 3.8, 21.97], [-1.1, 2.11, 21.17], [-5.72, 6.41, 33.18], [-5.61, 5.04, 31.85], [-2.47, 7.38, 31.02], [-4.37, 5.41, 30.53], [-3.65, 7.0, 29.4], [-2.27, 5.96, 28.41], [-4.91, 6.62, 28.02], [-5.62, 5.04, 26.94], [-2.37, 7.42, 25.92], [-4.3, 5.43, 25.48], [-3.65, 7.16, 24.48], [-2.35, 5.95, 23.48], [-4.93, 6.66, 23.12], [-5.71, 5.28, 21.95], [-2.59, 7.38, 20.79], [-6.38, 9.05, 33.18], [-6.27, 7.67, 31.85], [-7.08, 6.06, 31.02], [-5.02, 8.04, 30.53], [-8.27, 5.68, 29.4], [-6.88, 4.64, 28.41], [-5.57, 9.26, 28.02], [-6.27, 7.67, 26.94], [-6.97, 6.05, 25.89], [-5.03, 8.07, 25.55], [-8.24, 5.61, 24.43], [-6.86, 4.64, 23.34], [-5.57, 9.26, 22.94], [-6.12, 7.68, 21.84], [-7.26, 6.18, 20.85]], "largest_force_eV_per_A": 0.06}, "run_times": ["structure search with the learned potential PET-MAD and D3 (150 atoms): 358 s on 16 vCPUs (AMD EPYC).", "r²SCAN+rVV10 relaxation of a slab in our DFT code, 3 runs (60 to 150 atoms): 90 to 353 s each on 16 vCPUs (AMD EPYC).", "r²SCAN+rVV10 single point of a slab in our DFT code, 3 runs (60 to 150 atoms): 47 to 121 s each on 16 vCPUs (AMD EPYC)."]}